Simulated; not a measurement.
{"formula": "Sr5InGa2", "space_group": "I4/mcm", "property": "electric field gradients and quadrupole couplings", "method": {"name": "r²SCAN", "program": "dft", "known_error": "These runs use the DFT code's usual PAW data, as the ground state did."}, "notes": ["The gradients are for atoms at rest. Vzz is the tensor's principal value of largest size. A coupling is the size of eQVzz/h, for the isotope's tabulated quadrupole moment Q (Stone, IAEA, INDC(NDS)-0833, 2021). A site's number counts its element's sites in the structure's order.", "Spin–orbit coupling is left out, which can move the gradients at and beside In. In our tests it moved some heavy elements' by next to nothing, and Bi's in Bi₂Se₃ by over half.", "The gradients are those of the magnetic state, whose order, uneven filling of the orbitals or slight distortion can give a site a gradient or an asymmetry that the structure's symmetry forbids. Where it makes a site's atoms differ, the largest is given. An NQR line leaves out the hyperfine field of that order, which would split it."], "caution": "Some of these results are doubtful; see the notes after them.", "structure": {"cell": {"a": 8.474, "c": 16.387}, "sites": [["Sr", "4c", 0, 0, 0], ["Sr", "16l", 0.179, 0.679, 0.1412], ["In", "4a", 0, 0, 0.25], ["Ga", "8h", 0.3976, 0.8976, 0]], "relaxed_in": "r²SCAN", "starting_structure": "a calculated one from the Alexandria database"}, "values": {"sites": {"Sr1": {"Vzz_1e21_V_per_m2": 2.17, "asymmetry": 0.0, "isotope": "87Sr", "quadrupole_coupling_size_MHz": 16.0, "highest_NQR_line_MHz": 2.67}, "Sr2": {"Vzz_1e21_V_per_m2": 2.88, "asymmetry": 0.84, "isotope": "87Sr", "quadrupole_coupling_size_MHz": 21.2, "highest_NQR_line_MHz": 3.33}, "In": {"Vzz_1e21_V_per_m2": -1.1, "asymmetry": 0.0, "isotope": "115In", "quadrupole_coupling_size_MHz": 20.6, "highest_NQR_line_MHz": 3.43}, "Ga": {"Vzz_1e21_V_per_m2": -7.92, "asymmetry": 0.01, "Vzz_axis": "at right angles to c (towards a neighbouring Ga)", "isotope": "69Ga", "quadrupole_coupling_size_MHz": 32.8, "highest_NQR_line_MHz": 16.4}}}, "ground_state": {"method": "r²SCAN", "program": "dft", "energy_above_hull_meV_per_atom": 0, "magnetic_order": "ferromagnetic"}, "notes_on_the_results": {"notes": ["Among the atoms of Ga, Vzz lies along 2 different directions.", "At Sr1, Sr2 and In, a coarser mesh of k-points may change the gradient by up to a quarter, or by 0.04 × 10²¹ V/m² where it is small.", "Where the asymmetry is near 1, Vzz's sign and axis say little.", "The remaining notes are on the crystal's structure and ground state.", "DFT often gives a metal weak moments that the real one lacks, so this one's may not be real."]}, "run_times": {"this_property": ["r²SCAN single point with electric field gradients (16 atoms, 392 k-points, spin-polarised): 34 s on 16 vCPUs (Intel Xeon).", "r²SCAN single point with electric field gradients on a coarser k-mesh as a check (16 atoms, 147 k-points, spin-polarised): 2.1 min on 4 vCPUs (Intel Xeon).", "Together these used 18 vCPU-minutes."]}}